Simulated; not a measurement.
{"material": "amorphous As₁₉Ge₉S₇₂", "nominal_atomic_percent": {"As": 19.0, "Ge": 9.0, "S": 72.0}, "how_its_cells_were_made": "A learned potential (a NEP) cooled 6 melts of about 100 atoms (starting temperature 1200 K) at 0.7 K/ps, under 0.3 GPa, and another, PET-MAD, annealed them. VASP, in r²SCAN+rVV10 without spin, then relaxed each glass's atoms and volume at 0 K. The melts were cooled under a load, which was chosen to bring six trial glasses near their measured densities. So fast a quench leaves more disorder than a real glass has, and the composition may really crystallise or unmix.", "cell": "Number 2 of 6. One cell's values scatter about the glass's.", "atoms_in_the_cell": {"As": 20, "Ge": 9, "S": 74}, "structure": {"method": "A learned potential's quench, last relaxed in r²SCAN+rVV10 by our DFT code.", "cubic_cell_side_angstrom": 14.045, "positions_angstrom": {"As": [[11.05, 12.64, 5.71], [13.28, 1.91, 4.47], [12.28, 4.03, 7.01], [0.15, 9.06, 10.28], [0.71, 10.18, 13.62], [9.46, 4.96, 3.07], [1.82, 8.85, 6.8], [13.45, 5.35, 4.36], [12.38, 7.53, 0.31], [9.73, 13.44, 8.85], [10.99, 4.23, 0.1], [6.4, 5.71, 6.13], [12.97, 6.9, 10.54], [4.01, 11.57, 7.15], [2.29, 6.24, 9.52], [7.82, 1.54, 13.25], [5.47, 3.99, 10.65], [8.32, 5.62, 11.81], [13.07, 1.31, 10.47], [6.4, 9.67, 8.37]], "Ge": [[5.76, 6.71, 13.66], [1.13, 2.16, 12.46], [4.57, 1.36, 12.68], [7.14, 2.89, 4.37], [4.47, 1.0, 5.52], [7.79, 0.51, 6.73], [3.09, 7.56, 12.69], [11.1, 9.26, 8.71], [9.22, 12.82, 0.73]], "S": [[6.64, 6.74, 4.09], [8.34, 12.48, 7.31], [0.49, 8.25, 5.06], [5.96, 10.43, 4.21], [12.89, 3.59, 3.0], [11.02, 7.14, 9.42], [8.0, 4.11, 6.02], [2.85, 6.29, 4.69], [0.87, 0.27, 11.27], [13.28, 10.32, 11.92], [5.1, 7.56, 11.69], [12.3, 0.26, 3.22], [5.89, 1.43, 0.42], [7.35, 12.24, 13.7], [1.61, 1.29, 1.64], [5.69, 0.82, 7.35], [8.63, 9.59, 11.05], [4.91, 2.85, 4.34], [13.82, 3.36, 11.15], [4.84, 9.57, 2.66], [7.6, 4.41, 10.0], [3.51, 7.29, 6.4], [9.16, 0.98, 0.96], [0.33, 4.21, 6.09], [7.74, 13.55, 12.18], [7.86, 6.94, 7.35], [12.99, 5.38, 0.04], [1.65, 6.15, 11.73], [9.74, 9.98, 2.04], [12.21, 13.67, 13.57], [10.12, 4.23, 12.02], [9.72, 5.88, 0.97], [8.63, 6.98, 3.93], [0.16, 6.23, 8.72], [4.19, 13.27, 4.16], [5.67, 1.7, 10.78], [9.09, 1.53, 8.19], [11.56, 1.07, 12.28], [3.76, 6.62, 0.58], [6.82, 4.77, 13.34], [11.56, 2.17, 5.93], [0.14, 2.02, 0.43], [10.0, 9.43, 6.74], [2.48, 1.5, 6.43], [6.08, 12.42, 3.81], [12.11, 7.91, 2.59], [3.55, 12.91, 0.56], [7.57, 3.88, 2.44], [2.49, 12.8, 8.38], [11.73, 13.0, 7.85], [11.86, 9.87, 2.16], [6.66, 7.49, 8.92], [3.67, 13.33, 12.58], [4.64, 4.17, 8.53], [2.62, 10.61, 5.65], [1.96, 7.79, 3.67], [2.66, 4.04, 9.03], [12.97, 12.83, 4.49], [1.66, 13.29, 1.25], [13.2, 9.93, 8.48], [0.55, 8.03, 0.33], [10.9, 12.08, 13.46], [11.39, 10.36, 5.56], [6.96, 10.56, 10.44], [9.34, 11.85, 2.76], [5.93, 9.71, 0.94], [4.19, 10.0, 8.79], [2.72, 9.76, 12.66], [1.55, 13.75, 6.83], [10.29, 10.6, 10.33], [8.14, 0.91, 4.55], [7.16, 8.05, 0.74], [3.11, 3.04, 12.9], [11.58, 5.73, 5.63]]}}, "density": {"method": "The volume that VASP's r²SCAN+rVV10 gave after the learned potential's quench.", "known_error": "It was about 4% under the measured density in 32 chalcogenide glasses and films.", "g_per_cm3": 2.71}, "thermal_conductivity": {"method": "Calculated by the harmonic theory of Allen and Feldman, in r²SCAN+rVV10 without spin, by our plane-wave PAW DFT code. That relaxed the cell's atoms again at its volume, to 0.003 eV/Å, and found its force constants by perturbation theory, at 300 eV and Γ. They were interpolated to 4×4×4 wavevectors, with the long-ranged forces of the Born charges. A mode's diffusivity sums its couplings to the others by the heat flux, and we gave that sum's delta function a Gaussian's standard deviation of 0.59 meV, which is four spacings of the lower half of the modes. The modes have Bose–Einstein statistics, and the structure is frozen at every temperature. Anharmonicity, the long free paths of sound waves, any electrons' heat and a film's interfaces are left out.", "known_error": "It usually reads low, and it failed its check on changes. For about 35 chalcogenide glasses and films at room temperature, it gave a median of about 0.75 of the measured value, and 0.6 to 1.15 for eight in ten. Most bulk selenides read about 0.7, as did Ge₂Sb₂Te₅, the best-measured film, while one laboratory's films and two Te-rich glasses mostly read high. It followed the changes among bulk Ge–Ga–Se glasses, but among like tellurides it did worse than assuming none. Other temperatures are unchecked, and many such glasses soften or crystallise below 600 K.", "cautions": ["Some of these results are doubtful; see the notes after them."], "at_300_k_w_per_m_k": 0.17, "along_x_y_and_z_at_300_k_w_per_m_k": [0.197, 0.187, 0.125], "by_temperature_w_per_m_k": {"100 K": 0.143, "150 K": 0.157, "200 K": 0.164, "250 K": 0.167, "300 K": 0.17, "400 K": 0.172, "500 K": 0.174, "600 K": 0.174}, "notes_on_the_results": {"cautions": ["In this cell, some interpolated modes away from Γ are imaginary, and are left out."]}}, "dielectric_response": {"method": "Perturbation theory in r²SCAN+rVV10 by our DFT code, on one shifted k-point, with the ions' part from the harmonic modes at Γ. One soft mode can dominate that part in a cell.", "known_error": "These weren't checked against measurements, and defect levels in a quenched cell's gap can inflate them. In 99 chalcogenide cells the electronic constant was a median 6% above that of a method in VASP, and the static one 9%.", "electronic_dielectric_constant": 5.06, "static_dielectric_constant": 6.42, "mean_born_charges_e": {"As": 1.67, "Ge": 2.47, "S": -0.75}}, "run_times": ["r²SCAN+rVV10 relaxation, perturbation theory with a field and Allen–Feldman sums in our DFT code (103 atoms): 649 s on 16 vCPUs (AMD EPYC)."]}